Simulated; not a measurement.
{"material": "PtGe on GaSb(001)", "family": "semiconductors under one contact", "design": {"semiconductor": "GaSb", "face": "(001)", "contact": "PtGe"}, "name": "PtGe on GaSb(001)", "semiconductor": "GaSb", "semiconductor_face": "(001)", "contact": "PtGe", "contact_structure": "MnP type", "contact_space_group": "Pnma", "spin": "none, so any magnetic order is left out", "terminating_element": null, "segregated_element": null, "method": "Periodic cells of alternating semiconductor and contact, each with two interfaces and its own orientation of the contact, which takes the strain. The learned potential PET-MAD chose each cell's endings and arrangement. Our DFT code then relaxed all but the semiconductor's middle in r²SCAN (PAW, 480 eV). A barrier joins r²SCAN's Fermi level to the bulk's HSE06 band edges through the electrostatic potential in that middle, with spin–orbit coupling in the valence edge. It and the interface energy are means of the cell's two interfaces. The interface energy is against the bulk semiconductor and the strained contact, whose strain energy is the learned potential's, at the chemical potentials given, which are in the middle of any range that is left free, and against the pure element for any added atoms. That with no reservoir has each cell at the potentials that favour it least, of those that the two crystals allow. A relaxation has settled once its forces are under 0.12 eV/Å and the next step promises under 0.03 eV, or once they are under 0.35 eV/Å and two steps have gained under 0.03 eV.", "check_against_measurements": {"summary": "The calculated electron barriers were compared with 84 published values, for cleanly laid metals and a few silicides on 16 semiconductors, and their difference between two semiconductors under one contact was 0.42 eV off (root mean square), or 0.38 eV without two partly finished cases. Diamond, SiC, GaN and ZnO were then set aside, as their barriers had been 0.6 to 1.2 eV off in separate checks of changing the contact, and on the other eleven it was 0.30 eV off, against 0.58 eV for predicting none, with barriers that were 0.16 eV too low on average, and nearly 0.4 eV on ZnS, ZnTe and CdTe. The difference between two contacts on one III–V crystal was worse than predicting none, and so was that between two nitrides or other such compounds on Si or Ge. On Ge, counting a later comparison, six of the seven contacts that were calculated under 0.35 eV measure 0.49 to 0.60. The ordered alloys, InAs, GaSb, AlSb, AlP, BP, BAs, BeTe, CdSe, the polar faces of CdS, compound contacts on any of these but Si and Ge, hole barriers, interface energies and the effect of changing the face are unchecked.", "properties": {"electron barrier": {"bar": "missed, with an error in a change of 0.42 eV, against a bar of 0.40 and 1.50 for predicting no change, once two partly finished cases are counted", "least_change_taken_as_resolved": "0.45 eV"}}, "failed": {"a barrier's change between two contacts on one III–V crystal": "an error in a change of 0.22 eV, against a bar of 0.40 and 0.17 for predicting no change", "a barrier's change between two nitrides or other such compounds on Si or Ge": "an error in a change of 0.36 eV, against a bar of 0.40 and 0.26 for predicting no change"}}, "notes": ["every interface is clean and at 0 K; the search lets the outer 3 to 4 Å of each crystal mix, which for a reactive metal can take up most or all of the contact, as that may be only 11 Å thick", "the search is short and can miss the lowest arrangement, and the barriers have no image lowering or band bending", "the k-mesh is shifted to leave out the zone's centre, so states at a band's very edge aren't sampled; a negative barrier means that the Fermi level lies in the band, and its size is rough", "VASP supplied the band edges' small steps from the k-mesh to the true extrema, and the spin–orbit shift"], "caution": "Some of these results are doubtful; see the notes after them.", "electron_barrier_eV": 0.46, "hole_barrier_eV": 0.08, "hse06_band_gap_eV": 0.54, "interface_energy_J_per_m2": 0.4, "interface_energy_with_no_reservoir_J_per_m2": 0.92, "values_are": "means over the cells", "cells_without_a_result": 0, "barrier_standard_error_eV": 0.08, "barrier_standard_error_is": "from the 0.14 eV by which such a contact's cells usually scatter", "chemical_potentials_against_the_elements_eV": {"Ga": -0.23, "Sb": -0.23, "Pt": -0.47, "Ge": -0.47}, "cells": [{"contact_face": "(010)", "contact_strains_percent": [6.2, 0.1], "area_angstrom2": 37.6, "formula": "Ga18Ge14Pt19Sb18", "electron_barrier_eV": 0.53, "hole_barrier_eV": 0.01, "interface_energy_J_per_m2": 0.23, "rough_electron_barriers_at_the_semiconductors_upper_and_lower_faces_from_the_field_in_its_middle_eV": [0.63, 0.43], "k_mesh": [4, 4, 1], "largest_force_eV_per_angstrom": 0.045, "relaxation_settled": true, "thickest_mixed_layer_angstrom": 1.8, "contact_atoms": 33, "contact_atoms_over_3.6_angstrom_from_the_semiconductors": 17, "structure_from_the_learned_potential": {"lattice_angstrom": [[4.336, 4.336, 0.0], [-4.336, 4.336, 0.0], [1.976, -0.039, 40.957]], "species": ["Pt", "Ge", "Ge", "Pt", "Pt", "Sb", "Ga", "Ga", "Sb", "Pt", "Sb", "Sb", "Ga", "Ga", "Sb", "Sb", "Ga", "Ga", "Sb", "Sb", "Ga", "Ga", "Sb", "Sb", "Ga", "Ga", "Sb", "Sb", "Ga", "Ga", "Sb", "Sb", "Ga", "Ga", "Sb", "Sb", "Ga", "Ga", "Sb", "Sb", "Pt", "Ga", "Ga", "Pt", "Pt", "Ge", "Pt", "Ge", "Pt", "Pt", "Ge", "Ge", "Pt", "Ge", "Pt", "Pt", "Ge", "Pt", "Ge", "Ge", "Pt", "Ge", "Pt", "Pt", "Ge", "Pt", "Ge", "Ge", "Pt"], "cartesian_positions_angstrom": [[-1.326, 2.299, -15.473], [0.521, 6.394, -15.251], [1.192, 1.38, -15.283], [1.18, 3.875, -15.156], [-3.082, 3.879, -13.622], [3.086, 4.748, -13.508], [-0.562, 3.8, -13.272], [0.131, 6.206, -12.423], [1.72, 1.948, -11.774], [-1.858, 2.163, -11.642], [2.204, 4.401, -10.026], [-2.162, 4.138, -9.93], [0.05, 4.387, -8.463], [-0.017, 8.646, -8.431], [0.009, 2.182, -6.933], [-0.008, 6.506, -6.879], [-2.168, 2.168, -5.366], [2.168, 2.168, -5.366], [-2.168, 4.336, -3.833], [2.168, 4.336, -3.833], [0.0, 0.0, -2.3], [0.0, 4.336, -2.3], [0.0, 2.168, -0.766], [0.0, 6.504, -0.766], [-2.168, 2.168, 0.766], [2.168, 2.168, 0.766], [-2.168, 4.336, 2.3], [2.168, 4.336, 2.3], [0.0, 0.0, 3.833], [0.0, 4.336, 3.833], [0.0, 2.168, 5.366], [0.0, 6.504, 5.366], [-2.177, 2.148, 6.893], [2.176, 2.174, 6.94], [-2.166, 4.285, 8.431], [2.237, 4.373, 8.476], [0.035, 4.208, 10.031], [0.104, 0.148, 10.186], [-1.0, 6.456, 11.337], [-1.977, 2.161, 11.399], [0.659, 2.252, 11.612], [1.531, 4.098, 13.189], [-3.493, 4.765, 13.307], [-1.038, 3.868, 13.335], [0.598, 6.563, 13.506], [-1.252, 5.695, 15.018], [3.305, 3.964, 15.026], [-1.775, 2.084, 15.037], [0.71, 2.291, 15.152], [-1.008, 3.956, 16.885], [1.519, 4.135, 16.792], [-3.495, 4.772, 16.829], [0.663, 6.591, 16.752], [-1.207, 5.769, 18.581], [0.636, 2.238, 18.591], [3.302, 3.927, 18.575], [-1.902, 2.079, 18.571], [-1.004, 3.967, 20.321], [1.514, 4.116, 20.354], [-3.483, 4.789, 20.34], [0.671, 6.618, 20.375], [-1.22, 5.758, 22.09], [0.626, 2.233, 22.078], [3.309, 3.92, 22.145], [-1.904, 2.074, 22.161], [-1.004, 3.956, 23.783], [1.524, 4.115, 23.908], [-3.484, 4.75, 23.852], [0.653, 6.592, 24.016]]}, "structure_relaxed_in_r2scan": {"lattice_angstrom": [[4.336, 4.336, 0.0], [-4.336, 4.336, 0.0], [2.008, 0.089, 40.817]], "species": ["Pt", "Ge", "Ge", "Pt", "Pt", "Sb", "Ga", "Ga", "Sb", "Pt", "Sb", "Sb", "Ga", "Ga", "Sb", "Sb", "Ga", "Ga", "Sb", "Sb", "Ga", "Ga", "Sb", "Sb", "Ga", "Ga", "Sb", "Sb", "Ga", "Ga", "Sb", "Sb", "Ga", "Ga", "Sb", "Sb", "Ga", "Ga", "Sb", "Sb", "Pt", "Ga", "Ga", "Pt", "Pt", "Ge", "Pt", "Ge", "Pt", "Pt", "Ge", "Ge", "Pt", "Ge", "Pt", "Pt", "Ge", "Pt", "Ge", "Ge", "Pt", "Ge", "Pt", "Pt", "Ge", "Pt", "Ge", "Ge", "Pt"], "cartesian_positions_angstrom": [[-1.28, 2.192, -15.38], [0.517, 6.373, -15.239], [1.238, 1.35, -15.197], [1.235, 3.855, -15.16], [-3.067, 3.805, -13.62], [3.096, 4.627, -13.43], [-0.548, 3.794, -13.261], [0.183, 6.135, -12.346], [1.719, 2.04, -11.691], [-1.796, 2.131, -11.619], [2.197, 4.417, -9.962], [-2.137, 4.144, -9.944], [0.04, 4.398, -8.412], [0.026, 8.645, -8.41], [0.016, 2.183, -6.921], [-0.011, 6.52, -6.851], [-2.168, 2.168, -5.366], [2.168, 2.168, -5.366], [-2.168, 4.336, -3.833], [2.168, 4.336, -3.833], [0.0, 0.0, -2.3], [0.0, 4.336, -2.3], [0.0, 2.168, -0.766], [0.0, 6.504, -0.766], [-2.168, 2.168, 0.766], [2.168, 2.168, 0.766], [-2.168, 4.336, 2.3], [2.168, 4.336, 2.3], [0.0, 0.0, 3.833], [0.0, 4.336, 3.833], [0.0, 2.168, 5.366], [0.0, 6.504, 5.366], [-2.181, 2.141, 6.86], [2.178, 2.151, 6.932], [-2.174, 4.251, 8.427], [2.225, 4.363, 8.438], [0.028, 4.202, 9.963], [0.104, 0.183, 10.111], [-0.93, 6.445, 11.268], [-1.871, 2.068, 11.354], [0.723, 2.292, 11.553], [1.6, 4.109, 13.121], [-3.438, 4.772, 13.238], [-0.992, 3.972, 13.188], [0.659, 6.592, 13.428], [-1.201, 5.754, 14.93], [3.361, 3.988, 14.969], [-1.729, 2.129, 14.948], [0.729, 2.341, 14.982], [-0.962, 4.008, 16.769], [1.551, 4.155, 16.707], [-3.472, 4.825, 16.713], [0.721, 6.619, 16.672], [-1.142, 5.8, 18.49], [0.671, 2.245, 18.523], [3.311, 3.962, 18.51], [-1.859, 2.131, 18.462], [-0.994, 3.984, 20.23], [1.533, 4.134, 20.279], [-3.476, 4.796, 20.262], [0.717, 6.621, 20.274], [-1.17, 5.765, 22.021], [0.666, 2.249, 21.989], [3.327, 3.949, 22.058], [-1.856, 2.106, 22.067], [-0.97, 3.981, 23.747], [1.542, 4.123, 23.815], [-3.46, 4.782, 23.79], [0.667, 6.612, 23.863]]}}, {"contact_face": "(100)", "contact_strains_percent": [0.1, -0.9], "area_angstrom2": 112.8, "formula": "Ga50Ge40Pt51Sb42", "electron_barrier_eV": 0.35, "hole_barrier_eV": 0.19, "interface_energy_J_per_m2": 0.49, "k_mesh": [4, 2, 1], "largest_force_eV_per_angstrom": 0.08, "relaxation_settled": true, "thickest_mixed_layer_angstrom": 1.0, "contact_atoms": 91, "contact_atoms_over_3.6_angstrom_from_the_semiconductors": 55, "structure_from_the_learned_potential": {"lattice_angstrom": [[4.336, 4.336, 0.0], [-13.008, 13.008, 0.0], [1.959, -1.428, 36.231]], "species": ["Pt", "Pt", "Pt", "Pt", "Pt", "Pt", "Pt", "Pt", "Pt", "Pt", "Ge", "Ge", "Ge", "Ge", "Ge", "Ge", "Ge", "Ge", "Ge", "Ge", "Pt", "Pt", "Pt", "Pt", "Pt", "Pt", "Pt", "Pt", "Pt", "Pt", "Ga", "Ga", "Ga", "Ga", "Ga", "Ga", "Ga", "Pt", "Sb", "Sb", "Sb", "Sb", "Sb", "Sb", "Ga", "Ga", "Ga", "Ga", "Ga", "Ga", "Sb", "Sb", "Sb", "Sb", "Sb", "Sb", "Ga", "Ga", "Ga", "Ga", "Ga", "Ga", "Sb", "Sb", "Sb", "Sb", "Sb", "Sb", "Ga", "Ga", "Ga", "Ga", "Ga", "Ga", "Sb", "Sb", "Sb", "Sb", "Sb", "Sb", "Ga", "Ga", "Ga", "Ga", "Ga", "Ga", "Sb", "Sb", "Sb", "Sb", "Sb", "Sb", "Ga", "Ga", "Ga", "Ga", "Ga", "Ga", "Sb", "Sb", "Sb", "Sb", "Sb", "Sb", "Ga", "Ga", "Ga", "Ga", "Ga", "Ga", "Sb", "Sb", "Sb", "Sb", "Sb", "Sb", "Ga", "Ga", "Ga", "Ga", "Ga", "Ga", "Ga", "Pt", "Pt", "Pt", "Pt", "Pt", "Pt", "Pt", "Pt", "Pt", "Pt", "Ge", "Ge", "Ge", "Ge", "Ge", "Ge", "Ge", "Ge", "Ge", "Ge", "Pt", "Pt", "Pt", "Pt", "Pt", "Pt", "Pt", "Pt", "Pt", "Pt", "Ge", "Ge", "Ge", "Ge", "Ge", "Ge", "Ge", "Ge", "Ge", "Ge", "Pt", "Pt", "Pt", "Pt", "Pt", "Pt", "Pt", "Pt", "Pt", "Pt", "Ge", "Ge", "Ge", "Ge", "Ge", "Ge", "Ge", "Ge", "Ge", "Ge"], "cartesian_positions_angstrom": [[-5.321, 7.686, -16.129], [2.879, 2.894, -16.106], [-4.961, 10.687, -16.061], [0.155, 5.58, -16.034], [-0.122, 2.484, -16.047], [-7.903, 10.25, -16.018], [-7.534, 13.219, -16.001], [-10.494, 12.871, -15.995], [-2.767, 5.116, -15.935], [-2.368, 7.978, -15.89], [2.444, 5.209, -15.062], [-2.716, 10.272, -14.971], [-7.892, 15.523, -14.903], [-5.257, 12.91, -14.824], [-0.136, 7.838, -14.719], [-0.955, 4.333, -14.128], [-6.083, 9.536, -14.11], [1.706, 1.737, -14.146], [-8.71, 12.271, -13.94], [-3.499, 6.98, -13.825], [3.235, 3.539, -13.332], [-5.849, 7.241, -13.351], [-4.387, 11.128, -13.197], [-0.592, 2.049, -13.218], [0.772, 5.969, -13.195], [-8.351, 9.981, -13.166], [-6.987, 13.906, -13.179], [-11.077, 12.522, -13.163], [-3.129, 4.678, -12.99], [-1.891, 8.735, -12.943], [1.01, 3.616, -12.117], [-1.373, 6.425, -12.009], [-8.835, 14.857, -11.777], [-6.429, 10.906, -11.703], [-9.889, 10.684, -11.367], [-2.796, 10.845, -11.328], [-2.113, 2.235, -11.259], [-12.91, 12.944, -11.025], [-10.39, 13.116, -10.36], [-2.274, 4.587, -10.106], [-2.213, 8.541, -10.13], [-6.47, 8.725, -10.033], [-6.438, 12.94, -9.926], [1.971, 4.391, -9.791], [-0.082, 8.757, -8.538], [-12.951, 12.972, -8.545], [-4.359, 8.591, -8.48], [-8.577, 8.619, -8.431], [-8.571, 12.997, -8.355], [-0.245, 4.382, -8.319], [-8.675, 10.799, -6.896], [-8.652, 15.207, -6.916], [-4.344, 6.489, -6.889], [-4.315, 10.783, -6.918], [-0.011, 2.125, -6.938], [-0.016, 6.597, -6.91], [-2.168, 10.84, -5.366], [-6.504, 10.84, -5.366], [-2.168, 2.168, -5.366], [-2.168, 6.504, -5.366], [-10.84, 10.84, -5.366], [2.168, 2.168, -5.366], [-6.504, 8.672, -3.833], [-6.504, 13.008, -3.833], [-2.168, 4.336, -3.833], [-2.168, 8.672, -3.833], [-10.84, 13.008, -3.833], [2.168, 4.336, -3.833], [-4.336, 4.336, -2.3], [-4.336, 8.672, -2.3], [0.0, 0.0, -2.3], [0.0, 4.336, -2.3], [-8.672, 8.672, -2.3], [-8.672, 13.008, -2.3], [-4.336, 6.504, -0.766], [-4.336, 10.84, -0.766], [0.0, 2.168, -0.766], [0.0, 6.504, -0.766], [-8.672, 10.84, -0.766], [-8.672, 15.176, -0.766], [-2.168, 2.168, 0.766], [-2.168, 6.504, 0.766], [-10.84, 10.84, 0.766], [2.168, 2.168, 0.766], [-6.504, 6.504, 0.766], [-6.504, 10.84, 0.766], [-2.168, 4.336, 2.3], [-2.168, 8.672, 2.3], [-10.84, 13.008, 2.3], [2.168, 4.336, 2.3], [-6.504, 8.672, 2.3], [-6.504, 13.008, 2.3], [0.0, 0.0, 3.833], [0.0, 4.336, 3.833], [-8.672, 8.672, 3.833], [-8.672, 13.008, 3.833], [-4.336, 4.336, 3.833], [-4.336, 8.672, 3.833], [0.0, 2.168, 5.366], [0.0, 6.504, 5.366], [-8.672, 10.84, 5.366], [-8.672, 15.176, 5.366], [-4.336, 6.504, 5.366], [-4.336, 10.84, 5.366], [-10.83, 10.774, 6.897], [2.168, 2.159, 6.899], [-6.543, 6.548, 6.941], [-6.467, 10.875, 6.92], [-2.145, 2.061, 6.937], [-2.197, 6.599, 6.866], [-2.165, 4.366, 8.245], [-10.764, 12.988, 8.376], [-6.538, 12.982, 8.49], [-2.386, 8.75, 8.532], [-6.378, 8.702, 8.538], [2.13, 4.211, 8.641], [-0.033, 8.552, 9.68], [-8.66, 9.383, 9.761], [-8.543, 16.594, 9.792], [-8.73, 13.011, 10.121], [-4.286, 7.889, 10.398], [0.722, 2.817, 10.538], [-1.468, 5.489, 10.548], [-6.604, 8.419, 11.342], [-2.554, 9.662, 11.372], [2.567, 4.599, 11.536], [-7.865, 14.971, 11.558], [-11.804, 13.614, 11.631], [-3.837, 5.744, 11.58], [-1.427, 3.22, 11.645], [-9.001, 10.972, 11.623], [0.048, 7.124, 11.701], [-5.129, 12.414, 11.749], [-4.856, 10.054, 12.207], [-10.108, 15.278, 12.441], [-7.418, 12.687, 12.541], [0.351, 4.829, 12.584], [-2.242, 7.494, 12.524], [-5.711, 6.664, 13.109], [-10.798, 11.848, 13.24], [-0.459, 1.452, 13.31], [-8.148, 9.273, 13.369], [-3.038, 4.069, 13.458], [-5.857, 8.906, 14.268], [-2.999, 9.306, 14.332], [2.247, 4.036, 14.444], [-8.126, 14.465, 14.427], [-11.137, 14.096, 14.458], [-3.455, 6.373, 14.424], [-8.574, 11.512, 14.482], [-0.383, 6.679, 14.516], [-0.752, 3.685, 14.538], [-5.559, 11.872, 14.522], [-3.281, 11.549, 15.423], [-5.91, 14.131, 15.508], [-8.503, 16.734, 15.474], [1.874, 6.305, 15.533], [-0.785, 8.972, 15.448], [-6.796, 10.653, 16.244], [-9.412, 13.284, 16.244], [0.997, 2.87, 16.27], [-1.654, 5.471, 16.252], [-4.22, 8.128, 16.201], [-6.481, 8.416, 17.28], [-9.062, 11.025, 17.342], [-11.689, 13.629, 17.338], [-1.296, 3.226, 17.371], [-3.918, 5.841, 17.263], [-5.1, 12.393, 17.362], [-7.726, 14.978, 17.295], [2.672, 4.579, 17.35], [0.067, 7.194, 17.358], [-2.535, 9.8, 17.301], [-4.784, 10.103, 18.404], [-7.353, 12.69, 18.419], [-9.976, 15.337, 18.418], [0.376, 4.924, 18.427], [-2.178, 7.522, 18.372], [-8.2, 9.184, 19.205], [-10.792, 11.822, 19.127], [-0.462, 1.472, 19.175], [-3.053, 3.987, 19.197], [-5.63, 6.616, 19.145]]}, "structure_relaxed_in_r2scan": {"lattice_angstrom": [[4.336, 4.336, 0.0], [-13.008, 13.008, 0.0], [1.945, -1.418, 36.184]], "species": ["Pt", "Pt", "Pt", "Pt", "Pt", "Pt", "Pt", "Pt", "Pt", "Pt", "Ge", "Ge", "Ge", "Ge", "Ge", "Ge", "Ge", "Ge", "Ge", "Ge", "Pt", "Pt", "Pt", "Pt", "Pt", "Pt", "Pt", "Pt", "Pt", "Pt", "Ga", "Ga", "Ga", "Ga", "Ga", "Ga", "Ga", "Pt", "Sb", "Sb", "Sb", "Sb", "Sb", "Sb", "Ga", "Ga", "Ga", "Ga", "Ga", "Ga", "Sb", "Sb", "Sb", "Sb", "Sb", "Sb", "Ga", "Ga", "Ga", "Ga", "Ga", "Ga", "Sb", "Sb", "Sb", "Sb", "Sb", "Sb", "Ga", "Ga", "Ga", "Ga", "Ga", "Ga", "Sb", "Sb", "Sb", "Sb", "Sb", "Sb", "Ga", "Ga", "Ga", "Ga", "Ga", "Ga", "Sb", "Sb", "Sb", "Sb", "Sb", "Sb", "Ga", "Ga", "Ga", "Ga", "Ga", "Ga", "Sb", "Sb", "Sb", "Sb", "Sb", "Sb", "Ga", "Ga", "Ga", "Ga", "Ga", "Ga", "Sb", "Sb", "Sb", "Sb", "Sb", "Sb", "Ga", "Ga", "Ga", "Ga", "Ga", "Ga", "Ga", "Pt", "Pt", "Pt", "Pt", "Pt", "Pt", "Pt", "Pt", "Pt", "Pt", "Ge", "Ge", "Ge", "Ge", "Ge", "Ge", "Ge", "Ge", "Ge", "Ge", "Pt", "Pt", "Pt", "Pt", "Pt", "Pt", "Pt", "Pt", "Pt", "Pt", "Ge", "Ge", "Ge", "Ge", "Ge", "Ge", "Ge", "Ge", "Ge", "Ge", "Pt", "Pt", "Pt", "Pt", "Pt", "Pt", "Pt", "Pt", "Pt", "Pt", "Ge", "Ge", "Ge", "Ge", "Ge", "Ge", "Ge", "Ge", "Ge", "Ge"], "cartesian_positions_angstrom": [[-5.32, 7.661, -16.141], [2.852, 2.877, -16.075], [-4.968, 10.657, -16.028], [0.139, 5.584, -15.958], [-0.133, 2.484, -16.017], [-7.9, 10.235, -16.026], [-7.53, 13.179, -15.973], [-10.483, 12.856, -16.01], [-2.776, 5.119, -15.912], [-2.376, 7.966, -15.884], [2.441, 5.207, -14.997], [-2.726, 10.249, -14.967], [-7.919, 15.491, -14.905], [-5.267, 12.875, -14.78], [-0.161, 7.826, -14.7], [-0.956, 4.336, -14.065], [-6.108, 9.504, -14.104], [1.71, 1.75, -14.103], [-8.723, 12.302, -13.902], [-3.489, 7.016, -13.814], [3.258, 3.528, -13.304], [-5.842, 7.202, -13.359], [-4.386, 11.052, -13.176], [-0.596, 2.053, -13.185], [0.771, 5.993, -13.13], [-8.37, 10.003, -13.199], [-6.994, 13.921, -13.153], [-11.102, 12.508, -13.228], [-3.15, 4.708, -13.013], [-1.86, 8.717, -12.887], [1.02, 3.608, -12.098], [-1.358, 6.417, -11.96], [-8.781, 14.902, -11.71], [-6.438, 10.875, -11.702], [-9.871, 10.693, -11.384], [-2.778, 10.856, -11.325], [-2.1, 2.258, -11.223], [-12.836, 13.002, -11.053], [-10.34, 13.124, -10.372], [-2.292, 4.63, -10.11], [-2.224, 8.563, -10.105], [-6.471, 8.729, -10.005], [-6.469, 12.931, -9.939], [1.996, 4.394, -9.782], [-0.096, 8.764, -8.531], [-12.914, 12.978, -8.557], [-4.365, 8.574, -8.461], [-8.599, 8.615, -8.436], [-8.601, 12.997, -8.331], [-0.234, 4.402, -8.322], [-8.677, 10.79, -6.89], [-8.65, 15.216, -6.91], [-4.345, 6.483, -6.875], [-4.313, 10.778, -6.919], [-0.015, 2.132, -6.944], [-0.014, 6.608, -6.907], [-2.168, 10.84, -5.366], [-6.504, 10.84, -5.366], [-2.168, 2.168, -5.366], [-2.168, 6.504, -5.366], [-10.84, 10.84, -5.366], [2.168, 2.168, -5.366], [-6.504, 8.672, -3.833], [-6.504, 13.008, -3.833], [-2.168, 4.336, -3.833], [-2.168, 8.672, -3.833], [-10.84, 13.008, -3.833], [2.168, 4.336, -3.833], [-4.336, 4.336, -2.3], [-4.336, 8.672, -2.3], [0.0, 0.0, -2.3], [0.0, 4.336, -2.3], [-8.672, 8.672, -2.3], [-8.672, 13.008, -2.3], [-4.336, 6.504, -0.766], [-4.336, 10.84, -0.766], [0.0, 2.168, -0.766], [0.0, 6.504, -0.766], [-8.672, 10.84, -0.766], [-8.672, 15.176, -0.766], [-2.168, 2.168, 0.766], [-2.168, 6.504, 0.766], [-10.84, 10.84, 0.766], [2.168, 2.168, 0.766], [-6.504, 6.504, 0.766], [-6.504, 10.84, 0.766], [-2.168, 4.336, 2.3], [-2.168, 8.672, 2.3], [-10.84, 13.008, 2.3], [2.168, 4.336, 2.3], [-6.504, 8.672, 2.3], [-6.504, 13.008, 2.3], [0.0, 0.0, 3.833], [0.0, 4.336, 3.833], [-8.672, 8.672, 3.833], [-8.672, 13.008, 3.833], [-4.336, 4.336, 3.833], [-4.336, 8.672, 3.833], [0.0, 2.168, 5.366], [0.0, 6.504, 5.366], [-8.672, 10.84, 5.366], [-8.672, 15.176, 5.366], [-4.336, 6.504, 5.366], [-4.336, 10.84, 5.366], [-10.827, 10.783, 6.915], [2.167, 2.154, 6.91], [-6.549, 6.566, 6.938], [-6.453, 10.881, 6.913], [-2.144, 2.074, 6.938], [-2.2, 6.596, 6.878], [-2.199, 4.371, 8.274], [-10.766, 13.002, 8.418], [-6.528, 12.975, 8.494], [-2.428, 8.776, 8.535], [-6.375, 8.711, 8.514], [2.103, 4.229, 8.642], [-0.082, 8.533, 9.69], [-8.626, 9.374, 9.752], [-8.582, 16.571, 9.8], [-8.7, 13.013, 10.126], [-4.268, 7.859, 10.368], [0.726, 2.841, 10.533], [-1.482, 5.489, 10.568], [-6.587, 8.371, 11.294], [-2.602, 9.673, 11.41], [2.564, 4.608, 11.551], [-7.88, 14.975, 11.568], [-11.816, 13.62, 11.568], [-3.86, 5.732, 11.563], [-1.425, 3.189, 11.617], [-8.935, 10.968, 11.602], [0.046, 7.11, 11.701], [-5.106, 12.413, 11.726], [-4.91, 10.049, 12.189], [-10.122, 15.266, 12.39], [-7.398, 12.7, 12.544], [0.33, 4.813, 12.567], [-2.249, 7.495, 12.515], [-5.715, 6.676, 13.11], [-10.778, 11.856, 13.186], [-0.439, 1.45, 13.286], [-8.148, 9.275, 13.355], [-3.033, 4.061, 13.425], [-5.86, 8.917, 14.253], [-3.016, 9.305, 14.324], [2.249, 4.014, 14.424], [-8.136, 14.466, 14.428], [-11.103, 14.094, 14.405], [-3.491, 6.372, 14.405], [-8.572, 11.517, 14.456], [-0.373, 6.666, 14.51], [-0.738, 3.675, 14.528], [-5.579, 11.873, 14.502], [-3.303, 11.547, 15.416], [-5.921, 14.147, 15.457], [-8.494, 16.742, 15.447], [1.891, 6.282, 15.5], [-0.812, 8.957, 15.444], [-6.82, 10.666, 16.221], [-9.43, 13.299, 16.217], [1.011, 2.847, 16.235], [-1.663, 5.44, 16.205], [-4.23, 8.124, 16.186], [-6.501, 8.427, 17.253], [-9.096, 11.033, 17.293], [-11.706, 13.613, 17.317], [-1.298, 3.194, 17.345], [-3.91, 5.821, 17.232], [-5.118, 12.409, 17.329], [-7.732, 14.98, 17.3], [2.68, 4.576, 17.358], [0.062, 7.17, 17.328], [-2.549, 9.813, 17.3], [-4.796, 10.12, 18.391], [-7.36, 12.696, 18.411], [-9.993, 15.34, 18.416], [0.377, 4.895, 18.397], [-2.175, 7.53, 18.353], [-8.221, 9.177, 19.179], [-10.809, 11.83, 19.12], [-0.477, 1.477, 19.172], [-3.059, 3.976, 19.148], [-5.653, 6.602, 19.141]]}}, {"contact_face": "(001)", "contact_strains_percent": [4.4, 0.8], "area_angstrom2": 112.8, "formula": "Ga50Ge39Pt51Sb42", "electron_barrier_eV": 0.51, "hole_barrier_eV": 0.03, "interface_energy_J_per_m2": 0.49, "k_mesh": [4, 2, 1], "largest_force_eV_per_angstrom": 0.09, "relaxation_settled": true, "thickest_mixed_layer_angstrom": 3.8, "contact_atoms": 90, "contact_atoms_over_3.6_angstrom_from_the_semiconductors": 45, "structure_from_the_learned_potential": {"lattice_angstrom": [[4.336, 8.672, 0.0], [-8.672, 8.672, 0.0], [1.15, -2.925, 36.222]], "species": ["Pt", "Pt", "Pt", "Pt", "Pt", "Ge", "Ge", "Ge", "Ge", "Ge", "Ga", "Ge", "Ge", "Ge", "Ge", "Pt", "Pt", "Pt", "Pt", "Pt", "Pt", "Pt", "Pt", "Pt", "Ga", "Ga", "Ga", "Ga", "Ga", "Sb", "Sb", "Pt", "Sb", "Sb", "Pt", "Sb", "Sb", "Ga", "Ga", "Ga", "Ga", "Ga", "Ga", "Sb", "Sb", "Sb", "Sb", "Sb", "Sb", "Ga", "Ga", "Ga", "Ga", "Ga", "Ga", "Sb", "Sb", "Sb", "Sb", "Sb", "Sb", "Ga", "Ga", "Ga", "Ga", "Ga", "Ga", "Sb", "Sb", "Sb", "Sb", "Sb", "Sb", "Ga", "Ga", "Ga", "Ga", "Ga", "Ga", "Sb", "Sb", "Sb", "Sb", "Sb", "Sb", "Ga", "Ga", "Ga", "Ga", "Ga", "Ga", "Sb", "Sb", "Sb", "Sb", "Sb", "Sb", "Ga", "Ga", "Ga", "Ga", "Ga", "Ga", "Sb", "Sb", "Sb", "Sb", "Sb", "Sb", "Ga", "Ga", "Ga", "Ga", "Ga", "Ga", "Ga", "Ga", "Pt", "Pt", "Pt", "Pt", "Pt", "Pt", "Pt", "Pt", "Pt", "Pt", "Ge", "Ge", "Ge", "Ge", "Ge", "Ge", "Ge", "Ge", "Ge", "Ge", "Pt", "Pt", "Pt", "Pt", "Pt", "Pt", "Pt", "Pt", "Pt", "Pt", "Ge", "Ge", "Ge", "Ge", "Ge", "Ge", "Ge", "Ge", "Ge", "Ge", "Pt", "Pt", "Pt", "Pt", "Pt", "Pt", "Pt", "Pt", "Pt", "Pt", "Ge", "Ge", "Ge", "Ge", "Ge", "Ge", "Ge", "Ge", "Ge", "Ge", "Pt", "Pt", "Pt", "Pt", "Pt"], "cartesian_positions_angstrom": [[1.725, 4.86, -15.439], [-1.85, 3.166, -15.435], [-0.927, 10.051, -15.384], [-4.299, 8.395, -15.415], [-3.417, 15.383, -15.376], [-6.793, 9.241, -14.824], [-0.661, 5.807, -14.761], [2.774, 7.585, -14.746], [0.107, 12.752, -14.718], [-3.245, 10.866, -14.648], [-2.732, 13.758, -13.582], [0.077, 8.582, -13.553], [-3.456, 6.756, -13.518], [-0.982, 1.777, -13.566], [-6.029, 12.056, -13.53], [0.059, 4.07, -13.191], [-5.27, 14.458, -13.186], [0.756, 10.977, -13.143], [-5.819, 7.598, -13.152], [-7.399, 10.097, -12.561], [-1.177, 6.718, -12.45], [2.38, 8.478, -12.394], [-4.782, 4.877, -12.39], [-3.708, 11.796, -12.377], [-3.875, 16.286, -12.098], [-2.191, 4.285, -12.053], [-4.792, 9.581, -12.084], [1.259, 5.997, -11.844], [-1.34, 10.985, -11.721], [-6.048, 6.549, -10.593], [-1.798, 8.48, -10.44], [-2.267, 12.71, -10.159], [-6.736, 10.356, -10.012], [2.246, 9.309, -9.872], [-4.048, 10.334, -9.794], [2.033, 4.514, -9.671], [-2.276, 3.551, -9.558], [-4.219, 7.998, -9.089], [-4.119, 12.966, -8.559], [-0.427, 12.806, -8.512], [0.018, 8.681, -8.497], [-8.571, 8.872, -8.403], [-0.122, 4.344, -8.226], [0.005, 2.21, -6.731], [-0.022, 6.574, -6.882], [-0.049, 10.761, -6.852], [-4.32, 6.369, -6.969], [-4.297, 10.794, -7.008], [-4.285, 15.221, -7.007], [-2.168, 15.176, -5.366], [-6.504, 10.84, -5.366], [2.168, 6.504, -5.366], [2.168, 10.84, -5.366], [-2.168, 6.504, -5.366], [-2.168, 10.84, -5.366], [-6.504, 8.672, -3.833], [-6.504, 13.008, -3.833], [2.168, 8.672, -3.833], [-2.168, 4.336, -3.833], [-2.168, 8.672, -3.833], [-2.168, 13.008, -3.833], [0.0, 13.008, -2.3], [-4.336, 8.672, -2.3], [-4.336, 13.008, -2.3], [4.336, 8.672, -2.3], [0.0, 4.336, -2.3], [0.0, 8.672, -2.3], [-4.336, 6.504, -0.766], [-4.336, 10.84, -0.766], [-4.336, 15.176, -0.766], [0.0, 2.168, -0.766], [0.0, 6.504, -0.766], [0.0, 10.84, -0.766], [2.168, 10.84, 0.766], [-2.168, 6.504, 0.766], [-2.168, 10.84, 0.766], [-2.168, 15.176, 0.766], [-6.504, 10.84, 0.766], [2.168, 6.504, 0.766], [-2.168, 4.336, 2.3], [-2.168, 8.672, 2.3], [-2.168, 13.008, 2.3], [-6.504, 8.672, 2.3], [-6.504, 13.008, 2.3], [2.168, 8.672, 2.3], [4.336, 8.672, 3.833], [0.0, 4.336, 3.833], [0.0, 8.672, 3.833], [0.0, 13.008, 3.833], [-4.336, 8.672, 3.833], [-4.336, 13.008, 3.833], [0.0, 2.168, 5.366], [0.0, 6.504, 5.366], [0.0, 10.84, 5.366], [-4.336, 6.504, 5.366], [-4.336, 10.84, 5.366], [-4.336, 15.176, 5.366], [-2.162, 15.214, 6.988], [-6.509, 10.85, 6.838], [2.156, 6.587, 6.825], [2.13, 10.688, 6.872], [-2.152, 6.52, 6.932], [-2.136, 10.881, 7.044], [-6.499, 13.091, 8.277], [-1.935, 4.169, 8.29], [2.41, 8.581, 8.499], [-2.408, 8.628, 8.633], [-6.598, 8.849, 8.57], [-1.904, 13.144, 8.67], [-0.017, 7.948, 9.543], [0.191, 3.061, 9.583], [-4.332, 13.081, 9.677], [-4.858, 9.105, 10.598], [1.201, 5.576, 10.759], [-4.032, 16.09, 10.84], [-2.466, 4.086, 10.855], [-1.45, 10.912, 10.993], [-7.605, 9.807, 11.043], [1.989, 8.112, 11.215], [-0.661, 13.301, 11.235], [-1.25, 6.41, 11.334], [-4.009, 11.36, 11.451], [-5.159, 14.15, 11.904], [-2.629, 8.887, 11.877], [-6.017, 7.306, 11.988], [-0.061, 3.76, 11.999], [0.855, 10.765, 12.039], [-3.611, 6.484, 12.363], [-6.283, 11.629, 12.427], [-1.065, 1.303, 12.414], [-2.783, 13.444, 12.505], [-0.141, 8.338, 12.553], [-7.086, 8.876, 13.514], [2.484, 7.114, 13.542], [-0.129, 12.391, 13.591], [-0.966, 5.384, 13.646], [-3.499, 10.446, 13.722], [1.807, 4.661, 14.189], [-3.445, 15.102, 14.242], [-4.252, 8.099, 14.28], [-1.666, 2.946, 14.267], [-0.863, 9.94, 14.311], [-2.391, 12.38, 14.9], [3.677, 8.888, 14.828], [-3.241, 5.44, 14.858], [-5.863, 10.57, 14.857], [0.233, 7.177, 14.879], [1.34, 9.8, 15.504], [-5.627, 6.301, 15.506], [0.488, 2.86, 15.488], [-2.127, 8.05, 15.541], [-4.749, 13.232, 15.484], [-1.393, 10.856, 16.654], [-3.992, 16.053, 16.587], [-2.245, 3.908, 16.594], [-4.833, 9.091, 16.61], [1.242, 5.622, 16.568], [1.936, 8.058, 17.186], [-0.643, 13.271, 17.22], [-7.619, 9.786, 17.183], [-1.509, 6.306, 17.193], [-4.126, 11.512, 17.192], [0.909, 10.796, 17.875], [-6.036, 7.326, 17.873], [0.049, 3.85, 17.874], [-2.566, 9.043, 17.909], [-5.174, 14.25, 17.84], [-0.198, 8.152, 18.49], [-2.799, 13.374, 18.474], [-1.075, 1.266, 18.46], [-3.643, 6.46, 18.485], [-6.253, 11.626, 18.472], [-0.059, 12.301, 19.61], [-7.069, 8.86, 19.566], [-0.953, 5.372, 19.578], [-3.503, 10.598, 19.632], [2.49, 7.099, 19.56], [-0.846, 9.863, 20.186], [-3.467, 15.128, 20.12], [-1.694, 2.96, 20.229], [-4.251, 8.156, 20.23], [1.802, 4.693, 20.173]]}, "structure_relaxed_in_r2scan": {"lattice_angstrom": [[4.336, 8.672, 0.0], [-8.672, 8.672, 0.0], [1.159, -2.856, 36.26]], "species": ["Pt", "Pt", "Pt", "Pt", "Pt", "Ge", "Ge", "Ge", "Ge", "Ge", "Ga", "Ge", "Ge", "Ge", "Ge", "Pt", "Pt", "Pt", "Pt", "Pt", "Pt", "Pt", "Pt", "Pt", "Ga", "Ga", "Ga", "Ga", "Ga", "Sb", "Sb", "Pt", "Sb", "Sb", "Pt", "Sb", "Sb", "Ga", "Ga", "Ga", "Ga", "Ga", "Ga", "Sb", "Sb", "Sb", "Sb", "Sb", "Sb", "Ga", "Ga", "Ga", "Ga", "Ga", "Ga", "Sb", "Sb", "Sb", "Sb", "Sb", "Sb", "Ga", "Ga", "Ga", "Ga", "Ga", "Ga", "Sb", "Sb", "Sb", "Sb", "Sb", "Sb", "Ga", "Ga", "Ga", "Ga", "Ga", "Ga", "Sb", "Sb", "Sb", "Sb", "Sb", "Sb", "Ga", "Ga", "Ga", "Ga", "Ga", "Ga", "Sb", "Sb", "Sb", "Sb", "Sb", "Sb", "Ga", "Ga", "Ga", "Ga", "Ga", "Ga", "Sb", "Sb", "Sb", "Sb", "Sb", "Sb", "Ga", "Ga", "Ga", "Ga", "Ga", "Ga", "Ga", "Ga", "Pt", "Pt", "Pt", "Pt", "Pt", "Pt", "Pt", "Pt", "Pt", "Pt", "Ge", "Ge", "Ge", "Ge", "Ge", "Ge", "Ge", "Ge", "Ge", "Ge", "Pt", "Pt", "Pt", "Pt", "Pt", "Pt", "Pt", "Pt", "Pt", "Pt", "Ge", "Ge", "Ge", "Ge", "Ge", "Ge", "Ge", "Ge", "Ge", "Ge", "Pt", "Pt", "Pt", "Pt", "Pt", "Pt", "Pt", "Pt", "Pt", "Pt", "Ge", "Ge", "Ge", "Ge", "Ge", "Ge", "Ge", "Ge", "Ge", "Ge", "Pt", "Pt", "Pt", "Pt", "Pt"], "cartesian_positions_angstrom": [[1.888, 4.887, -15.428], [-1.662, 3.132, -15.426], [-0.801, 10.062, -15.4], [-4.103, 8.38, -15.388], [-3.244, 15.356, -15.413], [-6.944, 9.14, -14.801], [-0.788, 5.706, -14.773], [2.628, 7.484, -14.724], [-0.004, 12.646, -14.735], [-3.336, 10.769, -14.652], [-2.739, 13.718, -13.584], [0.055, 8.561, -13.538], [-3.446, 6.719, -13.538], [-1.004, 1.783, -13.448], [-6.036, 12.015, -13.52], [0.12, 4.092, -13.192], [-5.198, 14.459, -13.176], [0.797, 10.993, -13.132], [-5.779, 7.591, -13.162], [-7.429, 10.034, -12.535], [-1.201, 6.664, -12.47], [2.33, 8.427, -12.369], [-4.817, 4.869, -12.398], [-3.725, 11.752, -12.374], [-3.872, 16.275, -12.076], [-2.184, 4.278, -12.044], [-4.822, 9.552, -12.034], [1.269, 5.987, -11.86], [-1.333, 10.959, -11.734], [-6.01, 6.513, -10.591], [-1.711, 8.43, -10.451], [-2.301, 12.683, -10.166], [-6.754, 10.344, -9.985], [2.281, 9.273, -9.84], [-4.086, 10.38, -9.765], [2.055, 4.501, -9.679], [-2.27, 3.539, -9.558], [-4.172, 8.022, -9.108], [-4.124, 12.961, -8.522], [-0.434, 12.823, -8.523], [0.052, 8.67, -8.471], [-8.555, 8.872, -8.363], [-0.124, 4.349, -8.229], [0.002, 2.223, -6.72], [-0.022, 6.565, -6.864], [-0.061, 10.77, -6.862], [-4.315, 6.385, -6.984], [-4.305, 10.773, -6.984], [-4.269, 15.211, -6.987], [-2.168, 15.176, -5.366], [-6.504, 10.84, -5.366], [2.168, 6.504, -5.366], [2.168, 10.84, -5.366], [-2.168, 6.504, -5.366], [-2.168, 10.84, -5.366], [-6.504, 8.672, -3.833], [-6.504, 13.008, -3.833], [2.168, 8.672, -3.833], [-2.168, 4.336, -3.833], [-2.168, 8.672, -3.833], [-2.168, 13.008, -3.833], [0.0, 13.008, -2.3], [-4.336, 8.672, -2.3], [-4.336, 13.008, -2.3], [4.336, 8.672, -2.3], [0.0, 4.336, -2.3], [0.0, 8.672, -2.3], [-4.336, 6.504, -0.766], [-4.336, 10.84, -0.766], [-4.336, 15.176, -0.766], [0.0, 2.168, -0.766], [0.0, 6.504, -0.766], [0.0, 10.84, -0.766], [2.168, 10.84, 0.766], [-2.168, 6.504, 0.766], [-2.168, 10.84, 0.766], [-2.168, 15.176, 0.766], [-6.504, 10.84, 0.766], [2.168, 6.504, 0.766], [-2.168, 4.336, 2.3], [-2.168, 8.672, 2.3], [-2.168, 13.008, 2.3], [-6.504, 8.672, 2.3], [-6.504, 13.008, 2.3], [2.168, 8.672, 2.3], [4.336, 8.672, 3.833], [0.0, 4.336, 3.833], [0.0, 8.672, 3.833], [0.0, 13.008, 3.833], [-4.336, 8.672, 3.833], [-4.336, 13.008, 3.833], [0.0, 2.168, 5.366], [0.0, 6.504, 5.366], [0.0, 10.84, 5.366], [-4.336, 6.504, 5.366], [-4.336, 10.84, 5.366], [-4.336, 15.176, 5.366], [-2.158, 15.211, 7.005], [-6.503, 10.839, 6.832], [2.152, 6.566, 6.833], [2.128, 10.699, 6.866], [-2.145, 6.541, 6.908], [-2.138, 10.915, 7.039], [-6.46, 13.06, 8.296], [-1.897, 4.191, 8.264], [2.359, 8.582, 8.489], [-2.41, 8.638, 8.572], [-6.606, 8.868, 8.586], [-1.87, 13.16, 8.696], [-0.028, 7.898, 9.509], [0.214, 3.092, 9.611], [-4.303, 13.173, 9.702], [-4.822, 9.104, 10.56], [1.155, 5.592, 10.809], [-4.05, 16.036, 10.799], [-2.484, 4.138, 10.809], [-1.492, 10.929, 10.972], [-7.587, 9.816, 11.022], [2.079, 8.178, 11.197], [-0.6, 13.346, 11.267], [-1.209, 6.493, 11.32], [-3.999, 11.4, 11.414], [-5.261, 14.109, 11.937], [-2.731, 8.926, 11.996], [-6.087, 7.291, 11.956], [-0.217, 3.727, 11.999], [0.777, 10.764, 11.993], [-3.599, 6.534, 12.357], [-6.297, 11.616, 12.406], [-1.049, 1.312, 12.426], [-2.777, 13.493, 12.495], [-0.116, 8.395, 12.512], [-6.923, 8.925, 13.542], [2.61, 7.174, 13.543], [-0.004, 12.439, 13.61], [-0.847, 5.478, 13.629], [-3.429, 10.585, 13.746], [1.614, 4.523, 14.194], [-3.634, 14.993, 14.278], [-4.421, 8.011, 14.289], [-1.847, 2.842, 14.281], [-1.029, 9.796, 14.345], [-2.133, 12.485, 14.934], [3.923, 8.997, 14.842], [-3.001, 5.528, 14.867], [-5.621, 10.67, 14.916], [0.49, 7.268, 14.869], [1.239, 9.744, 15.525], [-5.721, 6.276, 15.52], [0.389, 2.774, 15.506], [-2.246, 7.999, 15.564], [-4.858, 13.177, 15.505], [-1.465, 10.818, 16.671], [-4.096, 16.011, 16.598], [-2.33, 3.867, 16.608], [-4.933, 9.041, 16.648], [1.134, 5.57, 16.563], [2.169, 8.2, 17.215], [-0.404, 13.43, 17.238], [-7.387, 9.921, 17.243], [-1.267, 6.445, 17.202], [-3.906, 11.659, 17.231], [0.713, 10.703, 17.911], [-6.289, 7.245, 17.88], [-0.163, 3.76, 17.883], [-2.771, 8.972, 17.934], [-5.411, 14.17, 17.842], [-0.088, 8.228, 18.519], [-2.657, 13.424, 18.491], [-0.952, 1.297, 18.502], [-3.51, 6.523, 18.534], [-6.135, 11.69, 18.511], [0.055, 12.38, 19.616], [-6.949, 8.874, 19.646], [-0.843, 5.416, 19.592], [-3.428, 10.648, 19.659], [2.576, 7.136, 19.605], [-1.037, 9.749, 20.246], [-3.651, 14.953, 20.127], [-1.862, 2.842, 20.228], [-4.478, 8.021, 20.255], [1.609, 4.598, 20.193]]}}], "notes_on_the_results": {"notes": ["at hole barriers under −0.07 eV the Fermi level is inside r²SCAN's own valence band, whose holes may hold the barrier up", "in 2 of its 3 cells the two crystals have mixed, so the interface isn't abrupt: the barrier there is that of the mixed layer found, and not of the contact's own crystal and face, and the interface energy includes the heat of that reaction, as far as this thin cell and short search let it go", "the search could add or remove atoms at the chemical potentials given, as if from a reservoir, and the interface energy includes what that gained; had the two crystals been their only source, with pure elements left over, the same cells would give 0.92 J/m², or less if those elements reacted in turn", "the calculated gap is 0.2 to 0.4 eV narrower than the measured one"]}, "run_times": ["structure search with the learned potential PET-MAD, 3 runs (69 to 183 atoms): 405 to 1,173 s each on 16 vCPUs (AMD EPYC).", "r²SCAN relaxation in our DFT code (69 atoms): 173 s on 16 vCPUs (Intel Xeon).", "r²SCAN single point in our DFT code (69 atoms): 300 s on 16 vCPUs (Intel Xeon).", "r²SCAN relaxation in our DFT code, 2 runs (182 to 183 atoms): 312 to 511 s each on 60 vCPUs (AMD EPYC).", "r²SCAN single point in our DFT code, 2 runs (182 to 183 atoms): 165 to 208 s each on 60 vCPUs (AMD EPYC)."]}